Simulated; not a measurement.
{"formula": "NaCuPO4", "space_group": "P2_1/c", "property": "orbital make-up of the electronic states", "method": {"name": "r²SCAN+U (U = 3 eV on Cu), with Löwdin's projections of the states", "program": "our DFT code", "known_error": "In our tests on eleven compounds of Cr to Ni, VASP's U, which acts on other orbitals than our DFT code's, gave the d states 1 to 9 points more of the valence edge, in one made the lowest empty state another band's, and moved the d states' centre up by up to 0.4 eV and the anion's p down by up to 0.6 in the five where those were compared, while another choice of orbitals often changes a share by 10 to 60% of itself."}, "notes": ["Our DFT code projects the states on free atoms' orbitals, made orthogonal by Löwdin's method, and our own script averages over energy, so counts and shares are approximate.", "A shell's centre is the mean energy of the middle 80% of its filled states, over all its element's atoms, and its marks are the means around their 10% and 90% points. Its count includes its share of the bonds, so a formally empty shell has one too.", "What a shell has below the lowest energy that is counted, as in the 2s bands of N, O and F, is left out, so its count can be short.", "Energies are from the valence-band top, and states are counted down to −12 eV. A shell may have gaps between its marks, so its centre is a mean and needn't be a level. Weight in a distant band can pull a mark far out, and the centre too.", "The U lowers the filled states of the shell that it acts on and raises the empty ones, so these figures depend on its size.", "The shares of the highest filled and the lowest empty state are means over any states that are degenerate with them. Those within 0.3 eV can differ, since a flatter band nearby can outweigh that state.", "The rest of the states lies in shells that aren't named, such as most elements' outer s, or in no orbital, as between the atoms. Most metals' empty p shells aren't projected on, so their neighbours' counts and shares take in part of that weight.", "The remaining notes are on the crystal's structure and ground state.", "In our tests on ten oxides and oxychlorides of divalent Cu, the gap in r²SCAN with a U missed measured ones by 0.4 eV on average, and was from 1.0 too narrow to 0.4 too wide.", "r²SCAN+U can choose the wrong magnetic order, or give one to a crystal that really has none."], "caution": "The crystal's structure or ground state is in some doubt; see the notes after the results.", "values": {"filled_shells": {"Cu 3d": {"electrons_per_atom": 9.2, "centre_eV": -3.43, "lower_mark_eV": -5.6, "upper_mark_eV": -1.5}, "P 3p": {"electrons_per_atom": 1.1, "centre_eV": -5.37, "lower_mark_eV": -6.7, "upper_mark_eV": -2.7}, "O 2p": {"electrons_per_atom": 5.1, "centre_eV": -3.14, "lower_mark_eV": -6.7, "upper_mark_eV": -0.8}}, "shares_within_0.3_eV_of_the_valence_band_top_percent": {"O 2p": 74, "Cu 3d": 23, "the rest": 2}, "shares_within_0.3_eV_of_the_conduction_band_bottom_percent": {"Cu 3d": 68, "O 2p": 24, "P 3p": 1, "the rest": 6}, "shares_of_the_highest_filled_state_percent": {"O 2p": 73, "Cu 3d": 24, "the rest": 2}, "shares_of_the_lowest_empty_state_percent": {"Cu 3d": 69, "O 2p": 22, "P 3p": 2, "the rest": 7}}, "structure": {"cell": {"a": 5.009, "b": 8.866, "c": 8.001, "beta": 120.66}, "sites": [["Na", "4e", 0.1561, 0.1432, 0.6983], ["Cu", "2a", 0, 0, 0], ["Cu", "2d", 0.5, 0, 0.5], ["P", "4e", 0.3453, 0.6766, 0.2994], ["O", "4e", 0.0711, 0.6241, 0.3204], ["O", "4e", 0.2891, 0.6071, 0.1071], ["O", "4e", 0.34, 0.648, 0.7824], ["O", "4e", 0.3344, 0.1343, 0.0305]], "relaxed_in": "r²SCAN+U (U = 3 eV on Cu)", "starting_structure": "a measured one from the Crystallography Open Database"}, "ground_state": {"method": "r²SCAN+U", "program": "our DFT code", "energy_above_hull_meV_per_atom": 0, "magnetic_order": "antiferromagnetic"}, "notes_on_the_results": {"notes": ["The remaining notes are on the crystal's structure and ground state.", "The electrons with a U may settle in several states, and this is the lowest that a search found in this cell."]}, "run_times": {"this_property": ["Our DFT code, r²SCAN+U single point with density of states (28 atoms, 60 k-points, 616-point k-mesh for the density of states, spin-polarised): 11 min on 16 vCPUs (AMD EPYC)."]}}